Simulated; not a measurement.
{"formula": "Ge3MoF9", "space_group": "Cc", "property": "Bader charges", "method": {"name": "r²SCAN+U (U = 2.7 eV on Mo), with Bader's analysis of the density", "program": "our DFT code", "known_error": "In our tests on over 100 crystals, our DFT code's and VASP's mean charges of an element differed by 0.01 e in the median, and by about 0.3 e at most, in perchlorates, where our DFT code's match a calculation with all the electrons."}, "notes": ["A Bader charge is not an oxidation state: in a salt it's usually smaller, and in an alloy it also counts how the atoms share the space.", "Our own script averages the atoms' charges, and gives any maximum of the density on a bond between two like atoms of a non-metal or metalloid to those atoms.", "The remaining notes are on the crystal's structure and ground state.", "The gap in r²SCAN+U may be too narrow, but a U on Mo or W can also open a gap in a crystal that is really a metal.", "r²SCAN+U can choose the wrong magnetic order, or give one to a crystal that really has none."], "caution": "The crystal's structure or ground state is in some doubt; see the notes after the results.", "structure": {"cell": {"a": 13.357, "b": 7.62, "c": 10.141, "beta": 119.85}, "sites": [["Ge", "4a", 0, 0.0436, 0], ["Ge", "4a", 0.0662, 0.371, 0.7869], ["Ge", "4a", 0.2811, -0.0006, 0.9059], ["Mo", "4a", 0.2753, 0.3764, 0.6292], ["F", "4a", 0.0308, 0.2708, 0.9784], ["F", "4a", 0.1274, 0.1368, 0.8225], ["F", "4a", 0.2183, 0.1035, 0.2251], ["F", "4a", 0.1307, 0.398, 0.6517], ["F", "4a", 0.1933, 0.1927, 0.4617], ["F", "4a", 0.2122, 0.4352, -0.0487], ["F", "4a", 0.3614, 0.4325, 0.2977], ["F", "4a", 0.338, 0.2012, 0.8001], ["F", "4a", 0.4185, 0.3595, 0.5988]], "relaxed_in": "r²SCAN+U (U = 2.7 eV on Mo)", "starting_structure": "a calculated one from the Alexandria database"}, "values": {"mean_charges_e": {"Ge": 1.54, "Mo": 2.19, "F": -0.76}, "mean_basin_volumes_Å3": {"Ge": 20.8, "Mo": 13.2, "F": 15.8}}, "ground_state": {"method": "r²SCAN+U", "program": "our DFT code", "energy_above_hull_meV_per_atom": 47, "magnetic_order": "ferromagnetic", "kind_of_order_is_decided_in_this_method": false}, "notes_on_the_results": {"notes": ["The basins leave out 3% of the cell, where the density is under 0.001 electrons per bohr³.", "The remaining notes are on the crystal's structure and ground state.", "The crystal's relaxation moved far from the starting structure.", "The magnetic order is undecided, since the lowest states are too close to rank with confidence.", "The gap depends on the order: in r²SCAN+U and on the same k-points, another state, with opposed spins and no net moment, has a gap that is 0.13 eV wider."]}, "run_times": {"this_property": ["Our DFT code, r²SCAN+U single point with Bader charges (26 atoms, 100 k-points, spin-polarised): 90 s on 16 vCPUs (AMD EPYC)."]}}